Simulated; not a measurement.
{"formula": "BiVO4", "space_group": "Pbcn", "property": "effective masses", "method": {"name": "r²SCAN without spin–orbit coupling or phonons, as the bare bands' conductivity masses, averaged over each edge's carriers at 300 K", "program": "The DFT code and BoltzTraP2 26.3.1", "known_error": "Without spin–orbit coupling, masses in compounds of Tl, Pb, Bi, Po or At can be far off, and in our tests on two lead chalcogenides were about four times the measured ones or more."}, "notes": ["A carrier's mass is the harmonic mean over directions.", "The distance to the next band is the least at one k-point, among the states within 0.1 eV of the edge.", "Spin–orbit coupling on its heavy atoms can change the masses markedly.", "Coordinates of k are in the reciprocal axes of the conventional cell.", "The remaining notes are on the crystal's structure and ground state.", "A real form can lie above another if it is made at high pressure or temperature. DFT can also misrank two forms, as r²SCAN puts rutile above anatase, and hcp Co above bcc.", "With spin–orbit coupling a gap in r²SCAN is usually too narrow, so it needn't be nearer the real one than the gap without."], "caution": "Some of these results are doubtful; see the notes after them.", "values": {"electron_mass_mₑ": 1.7, "electron_masses_by_direction_mₑ": {"along a": 0.87, "along c": 1.8, "along b": 42}, "electron_density_of_states_mass_mₑ": 5.1, "effective_density_of_conduction_states_at_300_K_per_cm3": 2.9e+20, "conduction_bottom_at": "near k = (0.48, 0, 0)", "distance_to_the_next_conduction_band_eV": 0.0, "hole_mass_mₑ": 1.1, "hole_masses_by_direction_mₑ": {"along c": 0.61, "along b": 1.4, "along a": 3.2}, "hole_density_of_states_mass_mₑ": 2.6, "effective_density_of_valence_states_at_300_K_per_cm3": 1.1e+20, "valence_top_at": "near k = (0, 0, 0.43)", "distance_to_the_next_valence_band_eV": 0.0}, "structure": {"cell": {"a": 5.023, "b": 11.979, "c": 5.307}, "sites": [["Bi", "4c", 0, 0.1148, 0.25], ["V", "4c", 0, 0.3935, 0.25], ["O", "8d", 0.1467, 0.3076, 0.0436], ["O", "8d", 0.2442, 0.0343, 0.9154]], "relaxed_in": "r²SCAN", "starting_structure": "a measured one from the Crystallography Open Database"}, "ground_state": {"method": "r²SCAN", "program": "dft", "energy_above_hull_meV_per_atom": 8, "magnetic_order": "none"}, "notes_on_the_results": {"notes": ["HSE06 puts the valence top near k = (0.46, 0, 0), so the holes' masses may differ from these.", "The remaining notes are on the crystal's structure and ground state.", "The crystal lies 8 meV per atom above another structure of this formula, one from the Materials Project in space group I4_1/a.", "Without spin–orbit coupling, a wide gap in r²SCAN of an oxide of Bi is typically within about 10% of the measured edge of absorption."]}, "run_times": {"this_property": ["r²SCAN single point with band energies, 6 runs (24 atoms, 32 k-points): from 8 s (bands at 40 k-points) to 28 s (bands at 320 k-points) on 16 vCPUs (AMD EPYC), summing to 1.9 min.", "r²SCAN single point with band energies (24 atoms, 32 k-points, bands at 1 k-point): 14 s on 4 vCPUs (AMD EPYC).", "BoltzTraP2, band interpolation and Boltzmann transport (24 atoms, 8 bands, 704 irreducible k-points): 22 s on 4 vCPUs (AMD EPYC).", "Together these used 33 vCPU-minutes."]}}